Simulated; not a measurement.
{"formula": "Ca3Al2Si4", "space_group": "C2/m", "property": "plasma frequency and Fermi velocity", "method": {"name": "r²SCAN", "program": "The DFT code and BoltzTraP2 26.3.1", "known_error": "In our tests on 28 metals, its plasma frequencies missed the measured ones by 13% in the median and were mostly too high, most of all in the magnets Fe and FeSn, at 1.7 and 2.6 times the measured."}, "notes": ["BoltzTraP2 interpolated the bands from 6697 irreducible k-points. The sums over the Fermi surface are at 300 K, without spin–orbit coupling. The plasma frequency is Drude's, unscreened. All electrons are taken to have one mean free path λ, which isn't calculated. Correlations that make electrons heavier are left out."], "caution": "Some of these results are doubtful; see the notes after them.", "values": {"plasma_frequency_eV": 1.06, "rms_fermi_velocity_1e5_m_per_s": 4.11, "resistivity_times_mean_free_path_1e-16_ohm_m2": 193, "lowest_plasma_frequency_eV": 0.56, "highest_plasma_frequency_eV": 1.44, "resistivity_times_mean_free_path_along_best_axis_1e-16_ohm_m2": 118, "resistivity_times_mean_free_path_along_worst_axis_1e-16_ohm_m2": 506}, "structure": {"cell": {"a": 12.04, "b": 4.01, "c": 8.476, "beta": 110.38}, "sites": [["Ca", "2a", 0, 0, 0], ["Ca", "4i", 0.3949, 0, 0.3114], ["Al", "4i", 0.2961, 0, 0.6499], ["Si", "4i", 0.0998, 0, 0.3919], ["Si", "4i", 0.2832, 0, 0.9447]], "relaxed_in": "r²SCAN", "starting_structure": "a calculated one, made by putting other elements into a structure from the Materials Project or the Crystallography Open Database and relaxing it with the learned potential PET-OMat"}, "ground_state": {"method": "r²SCAN", "program": "dft", "energy_above_hull_meV_per_atom": 27, "magnetic_order": "none"}, "notes_on_the_results": {"notes": ["The plasma frequency is 1.44 eV along b, 0.99 at 6° from [10−1] and 0.56 at 22° from the normal to the ab plane, with a root mean square of 1.06. On their own k-mesh, these sums have 0.054 states per eV and atom at the Fermi level.", "The resistivity times λ is 118 × 10⁻¹⁶ Ω m² along b, 196 at 6° from [10−1] and 506 at 22° from the normal to the ab plane, with a harmonic mean of 193.", "In this method it has few carriers, whose number rests on a slight overlap of the bands, so these figures are only rough."]}, "run_times": {"this_property": ["r²SCAN single point with band energies, 11 runs (9 atoms, 120 k-points): from 5 s (bands at 111 k-points) to 25 s (bands at 2,232 k-points) on 16 vCPUs (AMD EPYC), summing to 2.5 min.", "BoltzTraP2, band interpolation and Boltzmann transport, 4 runs (9 atoms, 4 bands): from 3 s (111 irreducible k-points) to 23 s (2,378 irreducible k-points) on 4 vCPUs (Intel Xeon), summing to 33 s.", "BoltzTraP2, band interpolation and Boltzmann transport (9 atoms, 4 bands, 6,697 irreducible k-points): 1.9 min on 32 vCPUs (AMD EPYC).", "Together these used 1.7 vCPU-hours."]}}